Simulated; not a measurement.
{"material": "amorphous Al₀.₈Ga₀.₂O₁.₅ on 4H-SiC", "family": "amorphous insulators on GaN and silicon carbide", "design": {"channel": "4H-SiC", "host": "Al", "guest": "Ga", "share": 0.2, "nitrogen": 0}, "what": "band alignment of amorphous Al₀.₈Ga₀.₂O₁.₅ on 4H-SiC(0001)", "method": "The line-up is the mean of 10 stacks in r²SCAN, and the insulator's edges are the median of 6 vibrating cells in dielectric-dependent PBE0. All were quenched with the learned potential PET-MAD. The channel's edges are HSE06's, with spin–orbit coupling. The code is our DFT code, but for the channel's lattice and spin–orbit shift and the permittivity, which are VASP's. The interfaces are abrupt, with no interlayer. A stack has a gap if r²SCAN gives it over 0.3 eV at its one k-point. The others are averaged in, and the barriers are unsound if they are the majority. VASP is version 6.6.1, in our patched build r9 for the channel, and our patched build r10 for the permittivity. Stacks and cells of the glass are tested by their structures, with limits of our own, and those that fail are left out of the means. A stack fails if no chain of bonds leads through its insulator, if it holds a molecule of N₂, or if it partly crystallised. A cell of the glass fails for either of the last two reasons, and also counts as partly crystallised if neighbouring cations' bond-order vectors q₆ overlap by over 0.5 on average. One with a bond between two anions is also run in r²SCAN on 2×2×2 k-points, and fails unless it has a gap of at least 0.5 eV there. Any that fail several tests are counted under only one. The method's own check against measurements was made without these tests. PET-MAD gives forces in two ways, as the gradient of its energy and by a quicker direct prediction, which needn't agree with it. The glass alone was quenched with the gradient. The stacks, and the glasses in the method's own check against measurements, were quenched with the direct forces. On average, the middles of the stacks' films are 89% as dense as the glass. The optical permittivity is from r²SCAN in VASP.", "check_against_measurements": {"summary": "Barriers for holes were compared with 18 photoemission values from three groups, mostly of simple oxides on GaN. A change of insulator within one group's values was 0.63 eV off, against 1.03 eV for predicting no change, but among the metal oxides alone it was hardly better than predicting no change. Barriers for electrons failed the same check (1.6 eV off, no better than no change), and oxynitrides, the interface's own dipole and the other properties are unchecked.", "properties": {"barrier for holes": {"bar": "missed, with an error in a change of 0.63 eV, where 0.5 was allowed and predicting no change gives 1.03", "least_change_taken_as_resolved": "0.65 eV"}}, "failed": {"barrier for electrons": "an error in a change of 1.63 eV, against a bar of 0.50 and 1.60 for predicting no change"}}, "known_limit": "Against 12 measured cases on GaN and SiC, ten of this method's conduction edges were within about 0.8 eV, as often high as low. MgO's was about 3 eV too low, and that of an oxide of Al and Ti 1.5 eV too high. So a change in the barrier for electrons between insulators was no better than predicting none.", "caveats": ["By our own rule, a cell is partly crystallised if its cations' strongest Bragg peak is over half a perfect crystal's. Glassy ones have 0.15 to 0.4 of it, and some lie between.", "The hybrid's gaps of these glasses can miss those of real films by about 2 eV either way. Silica's is 9.9 eV against a measured 8.9 (Afanas'ev and Stesmans, 2000), and MgO's barriers on GaN are 2.3 eV for holes and 0.1 for electrons, against a measured 1.2 and 2.8 (Supardan and colleagues, 2019)."], "against_photoemission": "This very pair wasn't compared. In the check's Al₂O₃ on 4H-SiC, the insulator's conduction edge over the channel's valence edge is 0.82 eV below one group's measured value, and the barrier for holes is 0.71 eV above one group's measured value. This design may miss by another amount.", "percent_of_stacks_with_a_gap": 100.0, "channel_gap_ev": 3.137, "values": {"electron_barrier_ev": 0.392, "hole_barrier_ev": 2.947, "insulator_gap_ev": 6.476, "density_g_cm3": 3.468, "optical_permittivity": 2.853}, "standard_errors_of_sampling": {"electron_barrier_ev": 0.106, "hole_barrier_ev": 0.089, "insulator_gap_ev": 0.104, "density_g_cm3": 0.068, "optical_permittivity": 0.041}, "tests_of_the_structures": {"stacks": {"calculated": 10, "passed": 10}, "cells_of_the_glass": {"calculated": 6, "passed": 6}}, "definitions": "The barrier for holes is the channel's valence edge less the insulator's, and that for electrons is the insulator's conduction edge less the channel's. By our own rule, the glass's valence edge passes over one filled level for every 20 anions, which in oxides usually puts it 0.2 to 0.7 eV under the highest, and with nitrogen can put it further. Its conduction edge passes over up to as many empty levels that are spread over fewer than ten atoms.", "run_times": ["r²SCAN and HSE06 on the channel's crystal in our DFT code (8 atoms): 8 s on 16 vCPUs (Intel Xeon).", "melt and quench of the insulator on the channel with PET-MAD, 10 runs (295 atoms): 849 to 2,560 s each on 16 vCPUs (AMD EPYC, Intel Xeon).", "r²SCAN relaxation of the stack in our DFT code, 10 runs (391 atoms): 155 to 551 s each on 16 vCPUs (AMD EPYC, Intel Xeon).", "melt, quench and vibrations of the glass with PET-MAD, on its energy's gradient, 6 runs (125 atoms): 4,374 to 4,922 s each on 4 vCPUs (AMD EPYC).", "r²SCAN relaxation of the glass in our DFT code, 6 runs (125 atoms): 120 to 239 s each on 16 vCPUs (AMD EPYC, Intel Xeon).", "levels of the glass in our DFT code, once with HSE06 and twice with dielectric-dependent PBE0, 6 runs (125 atoms): 197 to 391 s each on 16 vCPUs (AMD EPYC, Intel Xeon)."]}